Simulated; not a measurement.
{"reaction": "In(tBu)Cl2 → InCl2 + tBu", "what": "Loss of tBu from (tert-butyl)dichloroindium as a radical, in the gas", "ligands": {"tBu": "tert-butyl"}, "about": "Each species is calculated as one uncharged molecule in vacuum, in its lowest form found, whatever its form in a real solid, liquid or vapour. Molecules are chosen to fill series, and some have never been made.", "series": ["Loss of tBu from M(tBu)Cl2 as a radical, in the gas", "Loss of X from InCl2X as a radical, in the gas", "Loss of tBu from In(tBu)Z2 as a radical, in the gas"], "method": {"program": "The DFT code, in Gaussian basis sets, with all electrons and scalar relativity (X2C).", "structures": "Shapes, conformers and spins were searched with the learned potential OrbMol-v2. The lowest few of each spin were then relaxed in PBE0-D3(BJ), which also gave the harmonic vibrations. That used x2c-TZVPPall on C and H, and the energies' basis on other atoms.", "energies": "Single points on those structures, each with a search for lower electronic states, in x2c-TZVPPall (quadruple zeta from K on) with added diffuse functions, and with no counterpoise correction. Open shells are unrestricted, and so is a singlet where that lowers it. Each species has the spin that is lowest in ωB97M-V, which is the main method. ωB97M(2) is a double hybrid.", "CCSD(T)": "On restricted Hartree–Fock orbitals, in x2c-TZVPPall, plus MP2's change on going to x2c-QZVPPall with added diffuse functions. Hf to Hg instead have cc-pwCVTZ-PP and cc-pwCVQZ-PP, with core potentials. The valence is correlated, with any shells just under it, and the rest is frozen. It isn't extrapolated to a complete basis.", "thermal_terms": "An ideal gas at 1 bar, of rigid rotors with PBE0-D3(BJ)'s unscaled harmonic vibrations. The entropy of modes under about 100 cm⁻¹ is damped by Grimme's formula. Only one conformer counts, so entropies and free energies of floppy molecules are rough. All the methods share these terms, and the spin–orbit shift.", "charges_and_bond_orders": "Intrinsic charges and spin populations come from the DFT code's own form of intrinsic atomic orbitals, and bond orders are Wiberg–Mayer indices in similar orbitals.", "spin_orbit_coupling": "Its shift is that of self-consistent two-component PBE0, in a triple-zeta basis with spin–orbit core potentials on heavy atoms. A light degenerate radical has its first-order lowering instead, and a free F, Cl or Br atom has its hydride's shift plus that lowering (an atom's from the DFT code's built-in PBE atom)."}, "check_against_measurements": "This reaction counts as unchecked, as the check had too few cases like it. On 36 measured main-group bond enthalpies (nearly all to H, halogens or alkyls, and none of them to Ga or In), ωB97M-V is off by a mean of 10 kJ/mol (3.1%), and passes the marks that were set beforehand.", "check_of_the_search": "Of 139 random reactions that were searched again, with 2.5 times the effort and other random starts, 0 of 263 species and 2 of 32 saddles came out over 4 kJ/mol lower. The largest fall in a barrier was 41 kJ/mol (13%). The reaction enthalpies moved by a mean of 0.1 kJ/mol (0.04%). That leaves out 1 whose repeat hadn't ended.", "products_less_reactants": {"enthalpy_at_298_K_kJ_per_mol": {"ωB97M-V": 219.7, "PBE0-D3(BJ)": 202.5, "r²SCAN-D4": 188.8, "ωB97M(2)": 227.5, "CCSD(T)": 228.0}, "agreement": "The 5 values agree on its sign. They span 39 kJ/mol, or 18% of ωB97M-V's.", "its_parts_kJ_per_mol": {"ωB97M-V electronic energy": 229.7, "spin–orbit shift": 0.2, "PBE0-D3(BJ) zero-point energy": -11.7, "heating to 298 K": 1.4}, "PBE0-D3(BJ)_entropy_at_298_K_J_per_mol_K": 182, "ωB97M-V_Gibbs_energy_at_1_bar_kJ_per_mol": {"298 K": 165, "500 K": 127, "700 K": 89}, "D3(BJ)_dispersion's_part_of_PBE0's_value_kJ_per_mol": 14.4}, "the_broken_bond_in_PBE0-D3(BJ)": {"ligand": "tBu", "distances_Å": {"In–C": 2.181}, "bond_order": 0.78, "relaxed_force_constant_N_per_m": 161, "ligand's_intrinsic_charge_e": -0.14, "ligand's_Bader_charge_e": -0.19, "electronic_energy_to_part_the_unrelaxed_fragments_kJ_per_mol": 242, "their_relaxation_afterwards_kJ_per_mol": {"the rest": -2, "the ligand": -29}}, "ceilings_on_the_rate": {"method": "A rough ceiling, as no path was searched: the equilibrium constant, times the rate at which the two products would rejoin if every collision of hard spheres 5 Å across did so, and at most kT/h. A barrier to rejoining, a change of spin or the need to line up makes the real rate lower, perhaps by powers of ten. It's the forward rate alone, in the high-pressure limit, so a small molecule at a reactor's pressure can be far slower, and a surface far faster. The rates aren't checked against measurements, and an error of 10 kJ/mol changes one 8-fold at 300 °C. The methods share their entropies, whose error can be tenfold too, and isn't in the spread.", "200 °C": {"log10_of_the_rate_per_s": {"ωB97M-V": -4.8, "PBE0-D3(BJ)": -2.9, "r²SCAN-D4": -1.4, "ωB97M(2)": -5.7, "CCSD(T)": -5.7}, "spread_across_methods_in_powers_of_ten": 4.3, "in_ωB97M-V": {"set_by": "the products' parting", "ΔH_kJ_per_mol": 218, "log10_of_the_prefactor_of_exp(−ΔH/RT)_per_s": 19.2}}, "300 °C": {"log10_of_the_rate_per_s": {"ωB97M-V": -0.6, "PBE0-D3(BJ)": 1.0, "r²SCAN-D4": 2.3, "ωB97M(2)": -1.3, "CCSD(T)": -1.3}, "spread_across_methods_in_powers_of_ten": 3.6, "in_ωB97M-V": {"set_by": "the products' parting", "ΔH_kJ_per_mol": 216, "log10_of_the_prefactor_of_exp(−ΔH/RT)_per_s": 19.2}}, "400 °C": {"log10_of_the_rate_per_s": {"ωB97M-V": 2.4, "PBE0-D3(BJ)": 3.7, "r²SCAN-D4": 4.8, "ωB97M(2)": 1.8, "CCSD(T)": 1.8}, "spread_across_methods_in_powers_of_ten": 3.0, "in_ωB97M-V": {"set_by": "the products' parting", "ΔH_kJ_per_mol": 215, "log10_of_the_prefactor_of_exp(−ΔH/RT)_per_s": 19.1}}}, "species": [{"species": "In(tBu)Cl2", "name": "(tert-butyl)dichloroindium", "formula": "C4H9Cl2In", "spin": "singlet", "starts_relaxed": {"by the learned potential": 24, "by DFT, until clearly higher": 1}, "in_PBE0-D3(BJ)": {"bonds_to_the_centre": [{"ligand": "tBu", "count": 1, "distances_Å": {"In–C": 2.181}, "bond_order": 0.78, "relaxed_force_constant_N_per_m": 161, "ligand's_intrinsic_charge_e": -0.14}, {"ligand": "Cl", "count": 2, "distances_Å": {"In–Cl": 2.334}, "bond_order": 0.89, "relaxed_force_constant_N_per_m": 191, "ligand's_intrinsic_charge_e": -0.39}], "angles_degrees": {"C–In–Cl": [123, 126], "Cl–In–Cl": [112]}, "centre's_charge_e": {"intrinsic": 0.92, "Bader": 1.4}, "dipole_moment_D": 4.48, "highest_filled_level_eV": -7.62, "orbital_gap_eV": 5.89, "zero_point_energy_kJ_per_mol": 322.2, "entropy_at_298_K_J_per_mol_K": 443, "strongest_harmonic_infrared_bands_[cm⁻¹,km/mol]": [[347, 59], [356, 79], [1180, 70], [3010, 118], [3088, 43]], "atoms_Å": "In 0.000 0.000 0.000; C 2.405 -1.461 1.152; C 2.148 -0.240 0.287; C 2.672 1.023 0.954; C 2.776 -0.410 -1.090; H 3.488 -1.588 1.283; H 2.020 -2.378 0.702; H 1.965 -1.366 2.146; H 2.468 1.919 0.365; H 3.762 0.944 1.068; H 2.254 1.169 1.953; H 3.864 -0.501 -0.978; H 2.587 0.446 -1.741; H 2.428 -1.312 -1.598; Cl -1.637 -1.546 0.614; Cl -0.929 1.888 -1.017"}}, {"species": "InCl2", "name": "indium dichloride", "formula": "Cl2In", "spin": "doublet", "⟨S²⟩_in_ωB97M-V": 0.755, "starts_relaxed": {"by the learned potential": 8, "by DFT, until clearly higher": 3}, "in_PBE0-D3(BJ)": {"bonds_to_the_centre": [{"ligand": "Cl", "count": 2, "distances_Å": {"In–Cl": 2.352}, "bond_order": 0.95, "relaxed_force_constant_N_per_m": 178, "ligand's_intrinsic_charge_e": -0.36}], "angles_degrees": {"Cl–In–Cl": [119]}, "centre's_charge_e": {"intrinsic": 0.72, "Bader": 1.12}, "centre's_intrinsic_spin_population": 0.67, "dipole_moment_D": 2.57, "highest_filled_level_eV": -7.11, "orbital_gap_eV": 2.65, "zero_point_energy_kJ_per_mol": 4.5, "entropy_at_298_K_J_per_mol_K": 312, "strongest_harmonic_infrared_bands_[cm⁻¹,km/mol]": [[320, 19], [349, 82]], "atoms_Å": "In 0.000 0.000 0.000; Cl -2.211 -0.617 0.513; Cl 1.285 -1.389 -1.397"}}, {"species": "tBu", "name": "tert-butyl radical", "formula": "C4H9", "smiles": "C[C](C)C", "spin": "doublet", "⟨S²⟩_in_ωB97M-V": 0.754}], "run_times": ["search over shapes, conformers and spins, with the learned potential OrbMol-v2, 3 runs (3 to 16 atoms): 9 to 45 s each on 4 vCPUs (AMD EPYC).", "PBE0-D3(BJ) relaxations and vibrations, in the DFT code (16 atoms): 173 s on 8 vCPUs (AMD EPYC).", "single points in four functionals, with PBE0's charges and bond orders, in the DFT code (16 atoms): 115 s on 8 vCPUs (AMD EPYC).", "PBE0-D3(BJ) relaxations and vibrations, in the DFT code, 2 runs (3 to 13 atoms): 42 to 102 s each on 4 vCPUs (AMD EPYC).", "single points in four functionals, with PBE0's charges and bond orders, in the DFT code, 2 runs (3 to 13 atoms): 39 to 43 s each on 4 vCPUs (AMD EPYC).", "PBE0 single points without and with spin–orbit coupling, in the DFT code (16 atoms): 20 s on 8 vCPUs (AMD EPYC).", "CCSD(T) in a triple-zeta basis, and MP2 in a quadruple-zeta one, in the DFT code (16 atoms): 296 s on 16 vCPUs (AMD EPYC).", "PBE0 single points without and with spin–orbit coupling, in the DFT code, 2 runs (3 to 13 atoms): 23 to 26 s each on 4 vCPUs (AMD EPYC).", "CCSD(T) in a triple-zeta basis, and MP2 in a quadruple-zeta one, in the DFT code, 2 runs (3 to 13 atoms): 14 to 83 s each on 8 vCPUs (AMD EPYC).", "PBE0-D3(BJ) single points of the two unrelaxed fragments, in the DFT code (3 atoms): 8 s on 4 vCPUs (AMD EPYC)."]}